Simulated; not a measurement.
{"property": "XPS core-level shifts at a defect", "host": "silicon", "formula": "Si", "space_group": "Fd-3m", "defect": "Zn on a site of Si next to an interstitial H", "symbol": "Zn_Si–H_i(-1)", "charge": -1, "series": ["Core-level shifts of Zn in silicon", "Core-level shifts of the host's atoms around a guest on a site of Si next to an interstitial H in silicon"], "method": "Every value is calculated by DFT, and not measured, in the plane-wave PAW program VASP 6.6.1. The cell has 216 sites, on a lattice from r²SCAN in our DFT code, with one mean-value k-point, a cutoff of 320 eV, a finer grid for the density than usual and the PAW files H, Si_GW and Zn. The start is the lowest state of this charge in an earlier search of many sites, shapes and spins, in r²SCAN and HSE06. Its relaxation is in the meta-GGA r²SCAN, as a closed shell. That state's bonds, charges and core levels are used to choose at most three atoms, within 5.5 Å of the defect. On that structure, r²SCAN, the screened hybrid HSE06 and the GGA PBEsol give each one's binding energy as the difference of two total energies (ΔSCF), without and with a whole core hole. Its electron leaves the cell, the valence electrons relax, and the atoms and the other core electrons are held. The hole has no spin, and there is no spin–orbit coupling. Such an energy holds a constant of the PAW file, so only its shift is given, from a reference in the same supercell. Our own code aligns each cell with the perfect one by its far atoms' core levels, and takes out the potential of a charged defect's images, as Kumagai and Oba's point charges (Phys. Rev. B 89, 195205) in the crystal's calculated static permittivity. The warm-ups start from neutral atoms' density, which in a charged cell draws a harmless warning from VASP's mixer (BRMIX).", "definitions": "A positive shift is to a higher binding energy. It's that between two peaks of one sample, with one Fermi level, in the limit of few defects. A defect that moves the Fermi level also moves all the peaks together, which isn't counted. A charged defect's own potential is counted, with no screening by free carriers or by a nearby defect of the other sign. The initial-state part is from the Kohn–Sham core level in the ground state, and the screening part is the rest, which is negative where the electrons screen the hole better than at the reference. The final state is the one that an SCF with a closed shell reached, and there are no satellites, widths or intensities. Few atoms lie beside a dilute defect, so a shift doesn't show that its peak could be seen. A small v is a vacancy.", "lab_check": "This method missed its lab check, whose mark was a mean miss of 25%. On 36 shifts of a host's atom with one or two known bonds changed, r²SCAN's mean miss was 0.63 eV, or 56% of the measured shifts' mean size (59% in HSE06 and 52% in PBEsol). Of the 34 that were measured at 0.3 eV or more, it gave 33 the right sign and 1 almost no shift, but it gave the smaller shift of Si–H in silicon the wrong sign. All are lines of O, C, Si, Ge or As, so no metal's line was checked, and none was measured at a lone defect in a bulk crystal. They are of the same bond at a surface, at an interface or in a film, where its strain, screening and charge differ. Our shift was too large in 13 of the 14 where our defect was charged (mostly O–H), and too small in 15 of the 22 where it was neutral. On 6 shifts between two forms of a guest, mostly in heavily doped or implanted samples, r²SCAN's mean miss was 2.55 eV (89%), with every sign right. Most of that miss is from two shifts in SiO₂ between forms of opposite charge, which it made about 2.5 times too large.", "known_error": "In our tests in r²SCAN, a cell about twice as large moved 35 shifts at 16 charged defects by a mean 0.02 eV (1.5% of their mean size) and at most 0.08, and 12 shifts at 6 neutral ones by a mean 0.04 eV (6%) and at most 0.15, at a deep defect in silicon. A cutoff of 600 eV with harder PAW files for the light elements moved 20 shifts by a mean 0.01 eV (0.7%). Like atoms' core levels in the perfect cells differ by up to 0.04 eV, and mostly by under 0.01, so a shift of under 0.1 eV means little. Searching 61 defects again, with three times the random moves, found a lower state at 7 of their 183 stable charges (4%).", "notes": ["H has no core level.", "With one k-point, atoms that should be alike beside a deep defect in silicon can differ in their places and shifts, and the most shifted of them is the one given. ", "In our tests on a few gas molecules, the frozen core of this PAW file for Si made Si 2p shifts about 10% larger than all-electron ΔSCF's in PySCF with bonds to F or Cl, and about 20% with bonds to O."], "lines": [{"line": "Zn 2p", "atom": "Zn1", "which": "the defect's own Zn", "neighbours_in_r²SCAN": "1 H at 1.72 Å and 3 Si at 2.31 to 2.34 Å", "against": "the line of Zn_Si(-2) in the same crystal", "shift_eV": {"r²SCAN": 0.77, "HSE06": 0.79, "PBEsol": 0.69}, "agreement_between_methods": "The three methods agree on the sign. They span 0.10 eV, or 13% of their mean size.", "parts_in_r²SCAN_eV": {"initial_state": 0.51, "screening": 0.26}, "alignment_and_images_included_in_r²SCAN_eV": 0.22, "reference_sites_in_r²SCAN": [{"neighbours": "4 Si at 2.34 Å"}]}, {"line": "Si 2p", "atom": "Si5", "which": "the Si whose bonds the defect changes most, or one of several such, which is on or near a site of its own, 2.3 Å from the nearest part of the defect", "neighbours_in_r²SCAN": "1 Zn at 2.31 Å and 3 Si at 2.33 to 2.34 Å", "against": "the line of Si in the perfect crystal", "shift_eV": {"r²SCAN": -0.97, "HSE06": -1.0, "PBEsol": -0.88}, "agreement_between_methods": "The three methods agree on the sign. They span 0.12 eV, or 13% of their mean size.", "parts_in_r²SCAN_eV": {"initial_state": -0.97, "screening": 0.0}, "alignment_and_images_included_in_r²SCAN_eV": -0.23, "reference_sites_in_r²SCAN": [{"neighbours": "4 Si at 2.36 Å"}]}], "structure_in_r²SCAN": {"shape": "One Zn lies 0.44 Å from a 4-fold site of Si, with 1 H at 1.72 Å and 3 Si at 2.31 to 2.34 Å. One H lies between the sites, with 1 Si at 1.50 Å and 1 Zn at 1.72 Å. Those two atoms are 1.72 Å apart.", "largest_force_eV_per_Å": 0.02, "triplet_above_the_closed_shell_at_this_structure_and_k_point_eV": 0.96, "nearest_and_most_shifted_atoms": {"columns": "atom, x, y and z (Å from the defect's middle), and initial-state shift (eV; Si 2p and Zn 2p) from its own site in the perfect crystal, or for one of the defect's own atoms from its reference", "rows": ["Zn1 -0.367 0.682 0.371 +0.51", "H2 0.367 -0.681 -0.371 –", "Si3 1.374 -1.165 -1.372 -0.20", "Si4 1.280 1.797 1.542 -0.97", "Si5 -1.538 1.797 -1.276 -0.97", "Si6 -1.537 -0.971 1.540 -0.92", "Si7 -0.137 -2.398 -2.654 -0.25", "Si8 2.656 -2.397 0.140 -0.25", "Si9 2.590 0.423 -2.588 -0.13", "Si10 -0.102 3.134 2.876 -0.37", "Si11 -2.873 3.134 0.105 -0.37", "Si12 -2.884 0.374 2.887 -0.40", "Si13 -1.499 -3.685 -1.214 -0.19", "Si14 1.217 -3.684 1.502 -0.19", "Si15 -2.858 -2.322 0.161 -0.35", "Si16 -0.158 -2.322 2.861 -0.35", "Si17 2.600 3.143 0.170 -0.38", "Si18 -0.167 3.143 -2.597 -0.38"]}, "references": {"Zn_Si(-2)": "One Zn lies on a 4-fold site of Si, with 4 Si at 2.34 Å."}, "primitive_cell_Å": ["0.0000 2.7221 -2.7221", "-2.7221 -2.7221 0.0000", "0.0000 2.7221 2.7221"], "supercell_matrix": [[-3, -6, -3], [-3, 0, 3], [-3, 0, -3]], "nearest_image_Å": 16.3}, "run_times": ["r²SCAN relaxation in VASP, with core levels and a triplet's single point, 2 runs (216 to 217 atoms): 1,066 to 1,458 s each on 16 vCPUs (AMD EPYC).", "r²SCAN relaxation of the perfect cell in VASP, with core levels (216 atoms): 389 s on 16 vCPUs (AMD EPYC).", "r²SCAN single point in VASP, and its Bader charges in critic2 (216 atoms): 1,097 s on 16 vCPUs (AMD EPYC).", "r²SCAN single points without a core hole and with each, in VASP, from a semilocal warm-up, 3 runs (216 to 217 atoms): 480 to 2,697 s each on 16 vCPUs (AMD EPYC).", "HSE06 single point without a core hole, in VASP, from a semilocal warm-up, 3 runs (216 to 217 atoms): 1,147 to 1,552 s each on 16 vCPUs (AMD EPYC).", "HSE06 single point with a core hole, in VASP, from a semilocal warm-up, 4 runs (216 to 217 atoms): 831 to 1,405 s each on 16 vCPUs (AMD EPYC, Intel Xeon).", "PBEsol single points without a core hole and with each, in VASP, from a semilocal warm-up, 3 runs (216 to 217 atoms): 338 to 1,020 s each on 16 vCPUs (AMD EPYC, Intel Xeon).", "PBEsol single point without a core hole, in VASP, from a semilocal warm-up (216 atoms): 176 s on 16 vCPUs (AMD EPYC)."]}